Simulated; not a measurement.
{"formula": "BiTe2", "space_group": "C2/m", "property": "quasiparticle band gap", "method": {"name": "G₀W₀ from r²SCAN, without phonons or spin–orbit coupling", "program": "dft", "known_error": "In our tests on nine simple compounds of Tl, Pb or Bi, G₀W₀ from r²SCAN was 0.7 eV too wide on average without spin–orbit coupling."}, "notes": ["Spin–orbit coupling on Bi and Te can narrow the gap by tenths of an eV or more where their p or d states form a band edge, above all a degenerate one.", "The DFT code gives the quasiparticle levels, and our own scripts extrapolate them in plane waves and k-points and interpolate them onto a denser mesh of k-points.", "Coordinates of k are in the reciprocal axes of the conventional cell."], "caution": "The crystal's structure or ground state is in some doubt; see the notes after the results.", "values": {"band_gap_eV": 0.75, "gap_type": "indirect, but nearly direct", "valence_top_at": "near k = (0.99, 0.26, −0.52)", "conduction_bottom_at": "near k = (0.87, 0.26, −0.53)", "least_direct_gap_eV": 0.77, "least_direct_gap_at": "near k = (0.94, 0.26, −0.52)", "numerical_error_eV": 0.06, "quasiparticle_weight_at_valence_top": 0.75, "quasiparticle_weight_at_conduction_bottom": 0.76, "gap_between_the_same_states_in_r²SCAN_eV": 0.51, "band_gap_with_spin_orbit_eV": null}, "structure": {"cell": {"a": 18.362, "b": 4.422, "c": 13.193, "beta": 128.14}, "sites": [["Bi", "4i", 0.1164, 0, 0.4045], ["Bi", "4i", 0.1969, 0, 0.0854], ["Te", "4i", 0.1542, 0, 0.8325], ["Te", "4i", 0.2954, 0, 0.6616], ["Te", "4i", 0.4082, 0, 0.4494], ["Te", "4i", 0.4624, 0, 0.0645]], "relaxed_in": "r²SCAN+rVV10", "starting_structure": "a guess, made by putting other elements into another crystal's structure, and relaxing or resizing it with learned potentials"}, "ground_state": {"method": "r²SCAN+rVV10", "program": "dft", "energy_above_hull_meV_per_atom": 47, "band_gap_eV": 0.5, "band_gap_with_spin_orbit_eV": 0.0, "magnetic_order": "none"}, "notes_on_the_results": {"notes": ["G₀W₀ starts from r²SCAN without rVV10, whose gap on this structure is 0.51 eV.", "At their nearest, the two edges' k-points lie 0.05 Å⁻¹ apart.", "On 16 k-points, with the screening and the empty bands cut off at 100 eV, G₀W₀'s gap is an unconverged 0.69 eV. Extrapolating the mesh, from 5 and 16 points, changes that by +0.01 eV. Extrapolating the basis, by runs with harder PAW files and cutoffs of up to 260 eV on a coarser mesh, and by a remainder that is fitted to higher cutoffs in small cells, changes it by +0.05 eV. An edge lies between the mesh's points, where the correction is interpolated. The numerical error is about ±0.06 eV, mostly from the basis.", "The gap with spin–orbit coupling isn't given as a value. The coupling leaves r²SCAN with little or no gap. Adding its shifts all the same would leave 0.25 eV, which may be far out.", "The remaining notes are on the crystal's structure and ground state.", "Learned potentials relaxed some other structures of this formula and put them higher, and DFT didn't calculate them, so one may still be lower."]}, "run_times": {"this_property": ["G₀W₀@r²SCAN quasiparticle energies with their ground state, 3 runs (12 atoms): from 47 s (4 k-points, 1,051 bands, 100 eV screening cutoff) to 1.8 min (4 k-points, 1,139 bands, 105 eV screening cutoff) on 4 vCPUs (Intel Xeon), summing to 3.4 min.", "G₀W₀@r²SCAN quasiparticle energies with their ground state, 2 runs (12 atoms): 31 s (16 k-points, 1,051 bands, 100 eV screening cutoff) and 2.0 min (4 k-points, 2,137 bands, 165 eV screening cutoff) on 16 vCPUs (Intel Xeon).", "G₀W₀@r²SCAN quasiparticle energies with their ground state (12 atoms, 4 k-points, 4,120 bands, 260 eV screening cutoff): 2.7 min on 60 vCPUs (Intel Xeon).", "r²SCAN+rVV10 single point with band energies, 2 runs (12 atoms, 60 k-points, bands at 4 k-points): 17 to 20 s each on 4 vCPUs (Intel Xeon).", "r²SCAN single point, 2 runs (12 atoms): 9 s (24 k-points) and 17 s (96 k-points) on 4 vCPUs (AMD EPYC).", "r²SCAN single point with band energies, 4 runs (12 atoms, 60 k-points): from 11 s (bands at 45 k-points) to 18 s (bands at 115 k-points) on 16 vCPUs (AMD EPYC), summing to 54 s.", "r²SCAN single point with band energies, 2 runs (12 atoms, 60 k-points, bands at 15 k-points): 14 to 15 s each on 4 vCPUs (AMD EPYC).", "r²SCAN+SOC single point with band energies (12 atoms, 40 k-points, with a search for the band edges over many further k-points): 52 s on 16 vCPUs (Intel Xeon).", "r²SCAN single point with band energies (12 atoms, 60 k-points, bands at 4 k-points): 20 s on 4 vCPUs (Intel Xeon).", "Together these used 4.2 vCPU-hours."]}}